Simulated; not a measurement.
{"formula": "Nb2V3Cr", "space_group": "R-3m", "property": "Bader charges", "method": {"name": "r²SCAN, with Bader's analysis of the density", "program": "our DFT code", "known_error": "In our tests on over 100 crystals, our DFT code's and VASP's mean charges of an element differed by 0.01 e in the median, and by about 0.3 e at most, in perchlorates, where our DFT code's match a calculation with all the electrons."}, "notes": ["A Bader charge is not an oxidation state: in a salt it's usually smaller, and in an alloy it also counts how the atoms share the space.", "Our own script averages the atoms' charges, and gives any maximum of the density on a bond between two like atoms of a non-metal or metalloid to those atoms.", "Electrons between the atoms, as in an electride, count as an atom's unless the density has a maximum there."], "values": {"mean_charges_e": {"Nb": 0.5, "V": -0.03, "Cr": -0.91}, "mean_basin_volumes_Å3": {"Nb": 16.6, "V": 13.3, "Cr": 15.7}}, "structure": {"cell": {"a": 5.054, "c": 12.02}, "sites": [["Nb", "6c", 0, 0, 0.375], ["V", "9d", 0.5, 0, 0.5], ["Cr", "3a", 0, 0, 0]], "relaxed_in": "r²SCAN", "starting_structure": "a calculated one from the Alexandria database"}, "ground_state": {"method": "r²SCAN", "program": "our DFT code", "energy_above_hull_meV_per_atom": 0, "magnetic_order": "none"}, "run_times": {"this_property": ["Our DFT code, r²SCAN single point with Bader charges (6 atoms, 1,024 k-points): 25 s on 4 vCPUs (AMD EPYC)."]}}